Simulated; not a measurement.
{"formula": "Rb2AuF4", "space_group": "P4/mmm", "property": "electric field gradients and quadrupole couplings", "method": {"name": "r²SCAN", "program": "dft", "known_error": "These runs use the DFT code's usual PAW data, as the ground state did."}, "notes": ["The gradients are for atoms at rest. Vzz is the tensor's principal value of largest size. A coupling is the size of eQVzz/h, for the isotope's tabulated quadrupole moment Q (Stone, IAEA, INDC(NDS)-0833, 2021).", "Spin–orbit coupling is left out, which can move the gradients at and beside Au. In our tests it moved some heavy elements' by next to nothing, and Bi's in Bi₂Se₃ by over half.", "The gradients are those of the magnetic state, whose order, uneven filling of the orbitals or slight distortion can give a site a gradient or an asymmetry that the structure's symmetry forbids. Where it makes a site's atoms differ, the largest is given. An NQR line leaves out the hyperfine field of that order, which would split it.", "The remaining notes are on the crystal's structure and ground state.", "r²SCAN can choose the wrong magnetic order, or give one to a crystal that really has none."], "caution": "The crystal's structure or ground state is in some doubt; see the notes after the results.", "structure": {"cell": {"a": 6.486, "c": 3.595}, "sites": [["Rb", "2e", 0, 0.5, 0.5], ["Au", "1a", 0, 0, 0], ["F", "4j", 0.2278, 0.2278, 0]], "relaxed_in": "r²SCAN", "starting_structure": "a calculated one from the Alexandria database"}, "values": {"sites": {"Rb": {"Vzz_1e21_V_per_m2": 0.61, "asymmetry": 0.28, "isotope": "87Rb", "quadrupole_coupling_size_MHz": 1.98, "highest_NQR_line_MHz": 1.0}, "Au": {"Vzz_1e21_V_per_m2": 22.7, "asymmetry": 0.0, "Vzz_axis": "along c", "isotope": "197Au", "quadrupole_coupling_size_MHz": 300, "highest_NQR_line_MHz": 150}, "F": {"Vzz_1e21_V_per_m2": 13.5, "asymmetry": 0.03}}}, "ground_state": {"method": "r²SCAN", "program": "dft", "energy_above_hull_meV_per_atom": 49, "magnetic_order": "antiferromagnetic"}, "notes_on_the_results": {"notes": ["By Löwdin's projections in the DFT code, Au's d orbitals hold 9.25 electrons, and dxy + dx²−y² − (dxz + dyz)/2 − dz² is −0.44, with z along the axis of Vzz. These counts move charge from anions to cations, so they compare only between sites with like neighbours, and to about 0.03 electron. A positive imbalance makes Vzz more positive, but uneven p orbitals, which aren't counted, often outweigh it.", "The gradient at Au is less sure than the known error says. Those of linear gold(I) were 11 to 38% too small, and those of square-planar gold(III) up to 1.9 mm/s off, most of all where the measured one is near zero.", "The remaining notes are on the crystal's structure and ground state.", "Without a U, the gap in r²SCAN of a compound with moments on an open d shell can be several times too narrow."]}, "run_times": {"this_property": ["r²SCAN single point with electric field gradients (14 atoms, 160 k-points, spin-polarised): 60 s on 4 vCPUs (Intel Xeon).", "r²SCAN single point (14 atoms, 160 k-points, spin-polarised): 49 s on 4 vCPUs (Intel Xeon).", "Together these used 7.3 vCPU-minutes."]}}